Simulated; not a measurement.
{"formula": "Zr5InSi3", "space_group": "P6_3/mcm", "property": "relaxed structure and formation energy", "method": {"name": "r²SCAN", "program": "dft", "known_error": "On alloys and other crystals with few anions or none in our tests, it missed measured formation enthalpies by 0.05 eV per atom and volumes by 1.5% on average. Its competing phases and elements may have used any of our builds. Put on one zero, their energies agreed within 0.13 meV per atom in nine of ten, but about one magnetic run in fifty ended in another state."}, "notes": ["A learned potential took the relaxation's first steps, and DFT finished it. No distortion of lower symmetry was looked for, except any that an order of spins or orbitals brings, so the crystal may be unstable against one.", "The hull is built from a list of measured and predicted phases of these elements, in the same method. Most of those were relaxed by a learned potential and then loosely by DFT, which in a few left the potential's cell as it was.", "In our tests the cohesive energies of 22 transition metals missed by 0.4 eV per atom on average, and a compound carries its elements' errors in proportion.", "The states at the Fermi level are averaged over about 0.1 eV.", "A label such as Zr1 counts that element's sites, in the structure's order.", "Our list of phases has no other structure of this formula, so none was compared."], "structure": {"cell": {"a": 8.342, "c": 5.744}, "sites": [["Zr", "4d", "1/3", "2/3", 0], ["Zr", "6g", 0.2936, 0, 0.25], ["In", "2b", 0, 0, 0], ["Si", "6g", 0.6213, 0, 0.25]], "relaxed_in": "r²SCAN", "before_relaxation": {"source": "a guess, made by putting other elements into a known structure and scaling its cell", "space_group": "P6_3/mcm", "cell": {"a": 8.335, "c": 5.649}, "sites": [["Zr", "4d", "1/3", "2/3", 0], ["Zr", "6g", 0.278, 0, 0.25], ["In", "2b", 0, 0, 0], ["Si", "6g", 0.6168, 0, 0.25]]}}, "values": {"formation_energy_eV_per_atom": -0.639, "energy_above_hull_meV_per_atom": 201, "cohesive_energy_eV_per_atom": 5.62, "band_gap_eV": 0.0, "states_at_fermi_level_per_eV_per_atom": 0.83, "unenhanced_sommerfeld_coefficient_mJ_per_K2_per_mol_of_atoms": 1.94, "density_g_per_cm3": 6.29, "volume_Å3_per_atom": 19.23, "magnetic_order": "none", "dimensions_of_bonding": 3, "is_polar": false, "nearest_neighbours_Å": {"Zr–Si": 2.73, "Zr–In": 2.84, "Zr–Zr": 2.87}, "neighbours": {"Zr1": "8 Zr (2 at 2.87 and 6 at 3.29 Å) and 6 Si at 2.98 Å", "Zr2": "5 Si (1 at 2.73, 2 at 2.87 and 2 at 2.96 Å), 2 In at 2.84 Å and 4 Zr at 3.29 Å", "In": "6 Zr at 2.84 Å and 2 In at 2.87 Å", "Si": "9 Zr at 2.73 to 2.98 Å"}, "shortest_distances_of_other_pairs_Å": {"In–Si": 3.47, "Si–Si": 3.51}, "lowest_mixture_of_other_formulas": [{"formula": "Zr3Si2", "space_group": "P4/mbm", "share_of_atoms": 0.833, "formation_energy_eV_per_atom": -0.928, "structure_is_from": "the Materials Project"}, {"formula": "ZrIn2", "space_group": "I4_1/amd", "share_of_atoms": 0.167, "formation_energy_eV_per_atom": -0.4, "structure_is_from": "the Materials Project"}], "energy_above_that_mixture_meV_per_atom": 201}, "notes_on_the_results": {"notes": ["The formation energy is relative to ω-Zr (lower in r²SCAN than its usual form), tetragonal In and diamond Si.", "No lower state came from starting with parallel or opposed spins. The first, coarse run had moments, which died in the relaxation."]}, "run_times": {"relaxation_and_ground_state": ["The learned potential PET-MAD, first guess at the structure, which DFT may not use (18 atoms): 15 s on 4 vCPUs (AMD EPYC).", "r²SCAN single point, 3 runs (18 atoms): from 16 s (150 k-points, light settings) to 34 s (324 k-points) on 4 vCPUs (Intel Xeon), summing to 75 s.", "r²SCAN single point, 15 runs (18 atoms, 150 k-points, spin-polarised, light settings): 4 to 44 s each on 16 vCPUs, summing to 3.6 min.", "r²SCAN relaxation, 2 runs (18 atoms, 175 k-points, spin-polarised, 4 steps): 26 to 29 s each on 16 vCPUs (Intel Xeon).", "r²SCAN single point with band energies (18 atoms, 175 k-points, bands at 78 k-points): 13 s on 16 vCPUs (Intel Xeon).", "Together these used 81 vCPU-minutes."]}}